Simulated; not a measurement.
{"formula": "CoRhTe4", "space_group": "P2/m", "property": "band gap", "method": {"name": "HSE06, without phonons or spin–orbit coupling, but for the values that name the coupling", "program": "dft", "known_error": "In our tests HSE06 closed several narrow gaps, of up to 0.3 eV, and an optical one of 0.75 eV. A zero can also be false where the real crystal has a lower symmetry."}, "notes": ["The calculation keeps the crystal's symmetry, so it could miss a gap that needs orbitals or charges to order, or atoms to pair."], "values": {"band_gap_eV": 0.0, "band_gap_with_spin_orbit_eV": 0.0}, "structure": {"cell": {"a": 5.494, "b": 3.819, "c": 6.667, "beta": 90.35}, "sites": [["Co", "1a", 0, 0, 0], ["Rh", "1f", 0, 0.5, 0.5], ["Te", "2m", 0.2507, 0, 0.3227], ["Te", "2n", 0.2399, 0.5, 0.844]], "relaxed_in": "r²SCAN+rVV10", "starting_structure": "a calculated one from the Alexandria database"}, "ground_state": {"method": "r²SCAN+rVV10", "program": "dft", "energy_above_hull_meV_per_atom": 34, "band_gap_eV": 0.0, "band_gap_with_spin_orbit_eV": 0.0, "magnetic_order": "none"}, "notes_on_the_results": {"notes": ["When HSE06 is made self-consistent with spin–orbit coupling, there is still no gap.", "The remaining notes are on the crystal's structure and ground state.", "Another structure of this formula, one built by analogy with a form of CoRhS₄, in space group P2_1/c, lies 28 meV per atom below the crystal."]}, "run_times": {"this_property": ["HSE06 single point with band energies (6 atoms, 96 k-points, bands at 11 k-points): 24 s on 16 vCPUs (AMD EPYC).", "HSE06 single point (6 atoms, 96 k-points): 16 s on 16 vCPUs (AMD EPYC).", "r²SCAN+SOC single point with band energies (6 atoms, 180 k-points, with a search for the band edges over many further k-points): 12 s on 16 vCPUs (AMD EPYC).", "HSE06+SOC single point with band energies (6 atoms, 96 k-points, bands at 2 k-points): 2.3 min on 16 vCPUs (AMD EPYC).", "r²SCAN single point, 2 runs (6 atoms): 6 s (72 k-points) and 26 s (660 k-points) on 4 vCPUs (AMD EPYC).", "r²SCAN single point with band energies (6 atoms, 300 k-points, bands at 427 k-points): 9 s on 16 vCPUs (AMD EPYC).", "Together these used 55 vCPU-minutes."]}}